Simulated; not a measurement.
{"formula": "PbF4", "space_group": "I4/mmm", "property": "infrared spectrum", "method": {"name": "r²SCAN+rVV10, from the harmonic vibrations at Γ and the Born charges, with the response to a field in r²SCAN", "program": "dft", "known_error": "In our tests of r²SCAN on 200 measured infrared and Raman lines of 41 crystals, half of the frequencies were within 1.6% and nine in ten within 7%, soft ones worst, but no intensity was compared with a measurement."}, "notes": ["Only a few kinds of bond are examined in naming a mode's motion, so it may also stretch others.", "The lines are at their harmonic, transverse frequencies. Stability away from Γ wasn't calculated. Intensities are areas, averaged over directions and for a mole of the formula as it's written. A relative one has the largest as 100, and is null where symmetry forbids the line. Brackets give the direction of the field that is absorbed. Only the main shares of the kinetic energy are given.", "The values leave out spin–orbit coupling.", "The remaining notes are on the crystal's structure and ground state.", "A real form can lie above another if it is made at high pressure or temperature. DFT can also misrank two forms, as r²SCAN puts rutile above anatase, and hcp Co above bcc.", "The gap of a halide in r²SCAN+rVV10 is typically 25 to 35% too narrow, by our tests."], "structure": {"cell": {"a": 4.276, "c": 7.72}, "sites": [["Pb", "2a", 0, 0, 0], ["F", "4c", 0, 0.5, 0], ["F", "4e", 0, 0, 0.2555]], "relaxed_in": "r²SCAN+rVV10", "starting_structure": "a measured one from the Crystallography Open Database"}, "values": {"infrared_active_lines": 5, "strongest_line_cm-1": 477, "its_intensity_km_per_mol": 720, "total_intensity_km_per_mol": 1230, "highest_polar_longitudinal_frequency_cm-1": 635, "lines": [{"frequency_cm-1": 107, "symmetry": "Eu (⊥ c)", "relative_intensity": 41, "raman_active": false, "kinetic_energy": "F 78%, Pb 22%"}, {"frequency_cm-1": 149, "symmetry": "Eu (⊥ c)", "relative_intensity": 0, "raman_active": false, "kinetic_energy": "F 100%"}, {"frequency_cm-1": 152, "symmetry": "B2u", "relative_intensity": null, "raman_active": false, "kinetic_energy": "F 100%"}, {"frequency_cm-1": 160, "symmetry": "A2u (∥ c)", "relative_intensity": 9, "raman_active": false, "kinetic_energy": "F 87%"}, {"frequency_cm-1": 178, "symmetry": "Eg", "relative_intensity": null, "raman_active": true, "kinetic_energy": "F 100%"}, {"frequency_cm-1": 477, "symmetry": "Eu (⊥ c)", "relative_intensity": 100, "raman_active": false, "kinetic_energy": "F 95%", "motion": "stretches Pb–F"}, {"frequency_cm-1": 536, "symmetry": "A1g", "relative_intensity": null, "raman_active": true, "kinetic_energy": "F 100%", "motion": "stretches Pb–F"}, {"frequency_cm-1": 603, "symmetry": "A2u (∥ c)", "relative_intensity": 20, "raman_active": false, "kinetic_energy": "F 87%", "motion": "stretches Pb–F"}]}, "ground_state": {"method": "r²SCAN+rVV10", "program": "dft", "energy_above_hull_meV_per_atom": 33, "magnetic_order": "none"}, "notes_on_the_results": {"notes": ["By symmetry, the optical modes are A1g + Eg, seen in Raman spectra alone; 2A2u + 3Eu, seen in infrared spectra alone; and B2u, seen in neither.", "The Born charges, as means over directions and each element's atoms, are 4.19 for Pb and −1.05 for F. A line's dipole needn't follow from the mean Born charges, since their principal values run from −2.58 to −0.65 for F.", "The remaining notes are on the crystal's structure and ground state.", "The crystal lies 33 meV per atom above another structure of this formula, one from OQMD in space group I4_1/amd."]}, "run_times": {"this_property": ["r²SCAN+rVV10 finite-difference Γ-point phonons with their ground state (5 atoms, 200 k-points): 14 s on 16 vCPUs (Intel Xeon).", "r²SCAN DFPT permittivity and Born charges with their ground state (5 atoms, 200 k-points, further k-points of its own for the field's response): 17 s on 4 vCPUs (AMD EPYC).", "Together these used 4.9 vCPU-minutes."]}}